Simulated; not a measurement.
{"formula": "C6H7ClINO4", "space_group": "P-1", "property": "spin–orbit splittings at the band edges", "method": {"name": "r²SCAN with spin–orbit coupling", "program": "dft", "known_error": "In our tests on 11 semiconductors with no atom heavier than tellurium, r²SCAN's split-off energies were typically 5% under the measured ones (in Carrier and Wei, arXiv:cond-mat/0403409), while its gaps are usually too narrow, and its spin splittings have had only one test against measurement (Sakano et al., arXiv:1205.3005)."}, "notes": ["The bands, and so the gap, were made self-consistent with spin–orbit coupling, with no atom moved.", "The crystal has an inversion, which with time reversal keeps every level twofold, so no band's spins are split.", "Coordinates of k are in the reciprocal axes of the conventional cell.", "The remaining notes are on the crystal's structure and ground state.", "In a crystal of molecules, the gap in r²SCAN+rVV10 was typically 35 to 45% narrower than by G₀W₀ in our tests.", "With spin–orbit coupling a gap in r²SCAN+rVV10 is usually too narrow, so it needn't be nearer the real one than the gap without."], "values": {"r²SCAN_gap_without_the_coupling_eV": 3.84, "r²SCAN_gap_with_the_coupling_eV": 3.72, "valence_top_at": "near k = (0.08, 0.06, −0.46)", "conduction_bottom_at": "zone-boundary point k = (0, 0.5, 0)", "valence_spin_splitting_meV": 0, "valence_spin_splitting_coefficient_α_eV_Å": 0, "conduction_spin_splitting_meV": 0, "conduction_spin_splitting_coefficient_α_eV_Å": 0}, "structure": {"cell": {"a": 4.871, "b": 7.182, "c": 13.377, "alpha": 87.95, "beta": 87.64, "gamma": 74.18}, "sites": [["C", "2i", 0.0201, 0.2565, 0.2025], ["C", "2i", 0.0385, 0.873, 0.7265], ["C", "2i", 0.0563, 0.1295, 0.3698], ["C", "2i", 0.1701, 0.3877, 0.2241], ["C", "2i", 0.206, 0.2606, 0.3927], ["C", "2i", 0.2651, 0.3896, 0.3205], ["H", "2i", 0.0107, 0.0283, 0.4254], ["H", "2i", 0.0893, 0.2401, 0.0486], ["H", "2i", 0.1553, 0.9751, 0.745], ["H", "2i", 0.1666, 0.8577, 0.9079], ["H", "2i", 0.223, 0.6168, 0.9184], ["H", "2i", 0.2073, 0.4908, 0.1676], ["H", "2i", 0.3805, 0.4924, 0.3384], ["O", "2i", 0.2016, 0.8259, 0.0951], ["O", "2i", 0.3289, 0.3381, 0.9585], ["O", "2i", 0.4294, 0.0214, 0.8937], ["O", "2i", 0.4395, 0.289, 0.7859], ["N", "2i", 0.0774, 0.7456, 0.8994], ["I", "2i", 0.3306, 0.2677, 0.5403], ["Cl", "2i", 0.5002, 0.204, 0.884]], "relaxed_in": "r²SCAN+rVV10", "starting_structure": "a measured one from the Crystallography Open Database"}, "ground_state": {"method": "r²SCAN+rVV10", "program": "dft", "energy_above_hull_meV_per_atom": 599, "magnetic_order": "none"}, "notes_on_the_results": {"notes": ["Without the coupling, neither edge is a threefold level that lies clear of the other bands, so no split-off energy is given.", "The remaining notes are on the crystal's structure and ground state.", "Its volume ends 6% smaller than in the measured structure from which it began. The calculation leaves out thermal and zero-point expansion."]}, "run_times": {"this_property": ["r²SCAN single point, 2 runs (40 atoms): 9 s (24 k-points) and 36 s (96 k-points) on 16 vCPUs (Intel Xeon).", "r²SCAN single point with band energies, 3 runs (40 atoms, 24 k-points): from 19 s (bands at 68 k-points) to 28 s (bands at 109 k-points) on 16 vCPUs (Intel Xeon), summing to 74 s.", "r²SCAN+SOC single point with band energies (40 atoms, 24 k-points, with a search for the band edges over many further k-points): 28 s on 16 vCPUs (Intel Xeon).", "Together these used 39 vCPU-minutes."]}}